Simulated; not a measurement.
{"formula": "RhSbO4", "space_group": "Pnc2", "property": "Mössbauer parameters", "of": {"nucleus": "121Sb"}, "method": {"name": "r²SCAN", "program": "dft", "known_error": "In our tests its isomer shifts missed 16 measured ones by 0.5 mm/s on average, and its quadrupole couplings missed 83 measured ones of various elements, three of them Sb's, by 10% in the median."}, "notes": ["The parameters are for atoms at rest. Velocities are for the γ ray of 37.13 keV. The coupling is eQVzz, for the ground level's tabulated quadrupole moment Q of −543 mb (Stone, IAEA, INDC(NDS)-0833, 2021).", "The isomer shift is against InSb, from the density at the nucleus by a straight line that is fitted to the measured shifts of 16 sites. In our tests that line put InSb itself at +0.47 mm/s, and not at zero. How well it ranks similar crystals hasn't been tested.", "Spin–orbit coupling is left out, which can move the gradients at and beside Sb. In our tests it moved some heavy elements' by next to nothing, and Bi's in Bi₂Se₃ by over half."], "caution": "The crystal's structure or ground state is in some doubt; see the notes after the results.", "structure": {"cell": {"a": 5.131, "b": 4.571, "c": 5.627}, "sites": [["Rh", "2a", 0, 0, 0], ["Sb", "2b", 0.5, 0, 0.3068], ["O", "4c", 0.1824, 0.2358, 0.2519], ["O", "4c", 0.3333, 0.7335, 0.5382]], "relaxed_in": "r²SCAN", "starting_structure": "a calculated one from the Alexandria database"}, "values": {"sites": {"Sb": {"isomer_shift_mm_per_s": 6.76, "quadrupole_coupling_mm_per_s": 4.04, "Vzz_1e21_V_per_m2": -9.21, "asymmetry": 0.26, "Vzz_axis": "towards a neighbouring O"}}}, "ground_state": {"method": "r²SCAN", "program": "dft", "energy_above_hull_meV_per_atom": 20, "magnetic_order": "none"}, "notes_on_the_results": {"notes": ["By Löwdin's projections, Sb's valence shell holds 1.04 s and 1.74 p electrons, of which the p orbital along the axis of Vzz holds 0.58 electrons, and the two across it 0.58 each on average. These counts move charge from anions to cations, so they compare only between sites with like neighbours, and to about 0.03 electron. In our tests an imbalance of under 0.2 electron followed the gradient poorly. In a few test crystals an s electron was worth about −19 mm/s of shift, and a p electron +1.", "The remaining notes are on the crystal's structure and ground state.", "The crystal lies 20 meV per atom above another structure of this formula, one from the Materials Project in space group I4_1md.", "In our tests on compounds of Rh, Ir, Pd, Pt or Au with oxygen or a halogen, so narrow a gap in r²SCAN was typically 45 to 65% narrower than HSE06's, which may itself be too wide."]}, "run_times": {"this_property": ["r²SCAN single point with electric field gradients (12 atoms, 300 k-points): 21 s on 4 vCPUs (AMD EPYC).", "r²SCAN single point (12 atoms, 300 k-points): 28 s on 4 vCPUs (AMD EPYC).", "Together these used 3.3 vCPU-minutes."]}}